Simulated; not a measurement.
{"film": "amorphous In–Zn oxide (In:Zn = 1:3)", "defect": "one added H", "method": "Plane-wave PAW DFT in VASP 6.6.1, with the potentials In_d, Ga_d_GW, Zn, O and H, at 450 eV, in a periodic amorphous cell of about 72 metal atoms, made self-consistent at the one k-point (¼, ¼, ¼). Each run begins with a rough one in PBEsol, which in a charged cell gives a BRMIX warning, as it starts from neutral atoms. Every run is a single point at a structure that r²SCAN relaxed in our DFT code, in a cell that a learned potential had quenched. A defect's structure is a minimum from a search about one site. It needn't be the lowest there, nor its charge the stable one. The cell has one defect for about 100 O, and a uniform background cancels any charge. Its O are matched to the perfect film's by the least movement, which also names any vacant site, and a distance from the defect is from the nearest of that site and its H. r²SCAN and LAK are meta-GGAs, and HSE06 is a screened hybrid. A quadrupole coupling, as NMR sees it, is C_Q = eQV_zz/h, where V_zz is the largest principal value in size of the electric field gradient at the nucleus, with the atoms at rest and no spin. η is that tensor's asymmetry, from 0 to 1, and near 1 the sign of C_Q means little. Q is 2.85783 for ²H, −25.58 for ¹⁷O, 772 for ¹¹⁵In, 107 for ⁷¹Ga and 122 for ⁶⁷Zn, in mb (Pyykkö, Mol. Phys. 116, 1328, 2018), the last good to 8%. The cores are frozen, so their polarisation is left out. The atoms described are any H, any hydroxyl's O, the nearest metal to any H on metal and, where electrons are trapped, the nearby metal or pair of metals whose spheres gain most s electrons in r²SCAN. Beside an H, those must also match the metals that hold the electrons in our DFT code. If that leaves no O or no metal, the most changed one is added, which is that within 4 Å whose 1s level the defect moves most, up or down. In, Ga and Zn count as bonded to O within 2.65, 2.35 and 2.5 Å, and to H within 2.45, 2.2 and 2.25, and H to O within 1.3.", "film's_making": "The film is modelled by 7 cubic, periodic and stoichiometric cells of 153 atoms, with no surface and no hydrogen of their own. A learned potential cooled each from a melt, at 30 K/ps from 1,900 to 700 K, at no pressure. Most compositions were cooled more slowly, but those like this one then tend to crystallise. 3 more of this film's cells were dropped for beginning to crystallise. r²SCAN relaxed the cells to zero pressure, though a cube keeps a shear stress of about 1 GPa, and aged them: it put a vacancy (neutral, and +2) or a proton at each O, or a hydride beside each metal atom, relaxed, undid that and relaxed again, and kept any form that was over 0.04 eV lower with no O–O or metal–metal bond. A wider search can still find lower ones. A sputtered or ALD film isn't made so, and its structure may differ.", "known_errors": "Against PySCF's r²SCAN with all electrons in 11 small molecules, the gradients at In, Ga and Zn were on average 10 to 12% too small with the usual potentials, and 2 to 4% with semicore ones, which free the next s and p shells. With either they were about 4% too small at O, and 3% too large at H. In four cells of amorphous InGaZnO₄, semicore potentials raised In's by 10%, Ga's by 9% and Zn's by 4%. No value here is corrected for that. In five defects' cells with the usual potentials, a cutoff of 600 eV or four k-points moved an element's in r²SCAN by under 1% on average. No larger cell was tried, and no second code has repeated a film.", "lab_check": "Against seven measured couplings of Zn, Ga and O in crystalline oxides and hydroxides, r²SCAN's median miss was 20%, which misses our bar of 15%, LAK's 20% and HSE06's 18%. r²SCAN's were 20 to 26% too small at three Ga, 43% at the one Zn, and up to 17% too large at three O. With semicore potentials, which we tried afterwards, its median miss was 18%. We found none at In or H, or in a film.", "series": "Quadrupole couplings: added H atoms in amorphous In–Zn oxide (In:Zn = 1:3)", "cell": {"name": "cell 6, site 104", "atoms_with_no_defect": "In18 Zn54 O81", "side_Å": 12.46, "film's_density_g/cm³": 6.03}, "charge": "−1", "hydrogen_is": "a hydroxyl", "atoms_within_4_Å_of_the_defect_or_described_below,_by_their_numbers_in_this_cell,_xyz_in_Å": "H 153: 0.00 0.00 0.00; O 126: -0.78 0.38 0.50; O 98: 1.21 -0.65 -0.85; Zn 55: -0.08 -0.66 -2.25; Zn 49: -1.44 -1.26 1.45; Zn 36: -0.03 2.05 1.30; In 2: -2.56 0.39 -0.86; Zn 71: 1.57 -2.25 0.19; O 91: -1.73 -1.56 -1.46; O 76: 1.11 2.52 -0.34; In 17: 2.34 1.01 -1.16; O 104: -0.18 -2.66 0.90; O 99: -0.48 1.23 -2.63; O 110: 1.35 1.49 2.64; Zn 35: -0.08 3.01 -1.87; Zn 44: -1.53 -3.24 -0.43; In 14: 2.93 0.13 2.24; O 116: -2.65 -0.22 2.67; O 90: 3.69 0.86 0.39; O 107: 2.98 -1.96 1.48; O 101: -2.92 -2.47 0.77; O 117: 0.27 -1.28 3.72", "about_this_form": ["In r²SCAN this form's highest filled level lies over the conduction edge or within 0.3 eV of it, so in a larger cell the band may take its electrons.", "Its H is bonded as at charge +1, and metals nearby trap the two further electrons. Except in Ga-rich films with no In, such forms nearly always lie over their site's form at +1 in HSE06, even with the Fermi level at the conduction edge.", "The film doesn't go back once this defect is undone, so its changes include a lasting rearrangement."], "nuclei": [{"nucleus": "²H of atom 153", "is": "a hydroxyl's H", "neighbours_(and_how_many_O_each_metal_has)": "nearest O at 1.006 and 1.62 Å; its O has Zn at 2.00 Å (4 O), Zn at 2.01 Å (4 O), In at 2.24 Å (3 O)", "C_Q_MHz": {"r²SCAN": 0.176, "LAK": 0.173, "HSE06": 0.176}, "η": {"r²SCAN": 0.04, "LAK": 0.05, "HSE06": 0.04}}, {"nucleus": "¹⁷O of atom 126", "is": "a hydroxyl's O", "neighbours_(and_how_many_O_each_metal_has)": "Zn at 2.00 Å (4 O), Zn at 2.01 Å (4 O), In at 2.24 Å (3 O); H at 1.006 Å", "from_the_defect_Å": 1.01, "in_the_perfect_film": "Zn at 1.88 Å (3 O), Zn at 1.95 Å (4 O), In at 2.10 Å (5 O)", "moved_from_there_Å": 0.39, "in_the_perfect_film_in_r²SCAN": {"C_Q_MHz": 2.87, "η": 0.23}, "C_Q_MHz": {"r²SCAN": -3.61, "LAK": -3.96, "HSE06": -3.67}, "η": {"r²SCAN": 0.56, "LAK": 0.46, "HSE06": 0.62}}, {"nucleus": "¹¹⁵In of atom 2", "is": "a metal with a share of the trapped electrons", "neighbours": "O at 2.21, 2.24 and 2.31 Å; nearest metal Zn at 2.84 Å", "from_the_defect_Å": 2.73, "in_the_perfect_film": "O at 2.10, 2.14, 2.15, 2.17 and 2.19 Å; nearest metal Zn at 2.97 Å", "moved_from_there_Å": 1.38, "s_electrons_gained_in_r²SCAN": 0.29, "in_the_perfect_film_in_r²SCAN": {"C_Q_MHz": 147, "η": 0.83}, "C_Q_MHz": {"r²SCAN": 318, "LAK": 318, "HSE06": 338}, "η": {"r²SCAN": 0.51, "LAK": 0.48, "HSE06": 0.51}}], "other_atoms_within_4_Å": {"columns": "the atom (and its neighbours), its distance from the defect in Å, C_Q in MHz in the perfect film in r²SCAN, the same here in r²SCAN, LAK and HSE06, and η here in r²SCAN", "rows": ["O 98 (InZn2) 1.62 2.31 2.86 2.57 3.10 0.38", "Zn 55 (4 O) 2.35 22.1 18.6 18.9 18.7 0.81", "Zn 49 (4 O, was 3 O) 2.40 55.0 29.9 30.4 30.1 0.56", "Zn 36 (4 O) 2.43 -17.2 -15.9 -16.1 -16.7 0.82", "Zn 71 (4 O) 2.75 13.2 -7.2 -7.3 -7.3 0.49", "O 91 (InZn3) 2.75 -2.93 -2.54 -2.37 -2.43 0.04", "O 76 (InZn3) 2.77 3.27 3.00 2.89 3.12 0.75", "In 17 (4 O) 2.80 290 -162 -159 -169 0.94", "O 104 (Zn4) 2.82 -2.72 1.13 1.10 1.19 0.56", "O 99 (InZn3) 2.95 -2.36 2.67 -2.58 -2.68 0.98", "O 110 (In2Zn2) 3.32 2.33 2.31 2.19 2.46 0.41", "Zn 35 (4 O) 3.55 -22.6 -21.8 -22.1 -23.0 0.50", "Zn 44 (4 O) 3.61 18.3 -16.5 -16.8 -16.9 0.72", "In 14 (6 O) 3.69 274 308 305 323 0.17", "O 116 (In2Zn2, was In3Zn) 3.77 -2.31 -3.31 -3.12 -3.58 0.41", "O 90 (In2Zn) 3.81 3.91 -3.93 -3.70 -4.20 0.89", "O 107 (In2Zn2) 3.86 2.59 2.89 2.74 3.03 0.51", "O 101 (Zn4, was InZn3) 3.90 2.13 -1.30 -1.24 -1.40 0.51", "O 117 (In3, was In3Zn) 3.95 3.03 -2.86 -2.65 -3.05 0.65"]}, "run_times": ["r²SCAN ground state, with core levels and field gradients, in VASP, 2 runs (153 to 154 atoms): 536 to 595 s each on 16 vCPUs (AMD EPYC, Intel Xeon).", "LAK ground state, with core levels and field gradients, in VASP (154 atoms): 745 s on 16 vCPUs (Intel Xeon).", "HSE06 ground state, with core levels and field gradients, in VASP (154 atoms): 2,103 s on 16 vCPUs (Intel Xeon)."]}